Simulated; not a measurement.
{"formula": "SmMoO4F", "space_group": "P2_1/c", "property": "lattice thermal conductivity", "of": {"temperature_K": 300}, "method": {"name": "the phonons' Boltzmann equation with three-phonon, four-phonon and isotope scattering, and wave-like tunnelling between branches, on forces from r²SCAN", "program": "Our DFT code, phono3py 4.13 and FourPhonon 1.3, with our own scripts for the force constants", "known_error": "In our test of r²SCAN near 300 K on 44 crystals that are bonded in three dimensions, it lay typically 13% above single crystals' measured values and 50% above polycrystals', and one in ten was off by a factor of 2."}, "notes": ["The crystal is taken as perfectly ordered, and any mixing of its elements on one kind of site, as in a solid solution, would usually lower the conductivity, and greatly if their masses differ widely.", "The conductivity is a mean over directions, for the perfect lattice as it is at 0 K, whether or not that survives to this temperature.", "The force constants were fitted to the forces in 70 randomly displaced supercells, with Born charges found by perturbation theory in our DFT code with r²SCAN.", "The strongest bonds set the cubic forces' share, which says little of a loosely held atom.", "The carriers' medians are weighted by the heat that each mode carries, and that of the free path needn't be the product of the other two. These medians follow whichever modes still carry the heat, so more scattering can raise them.", "Branches are counted from the lowest at each wavevector.", "The phonons' mesh has 189 wavevectors, and a listed mode's share of the heat is that of all its equivalent wavevectors together. The modes nearest Γ also stand for the longer waves that the mesh misses, so their shares, and those of the lowest frequencies, depend on the mesh. The four-phonon rates are sampled at random, so the lifetime and share of a mode that is scattered mostly that way can be far off.", "Tunnelling between branches is in the conductivity, and is left out of the shares of the heat and of the medians.", "The 4f levels of Sm, which scatter phonons and hold heat in a real crystal, are left out.", "Wavevectors q are in the reciprocal axes of the conventional cell.", "Our tests of these vibrations against measurement had no crystal with a partly filled 4f shell in the core.", "The remaining notes are on the crystal's structure and ground state.", "Sm is calculated as trivalent, with its 4f electrons held in the core, so their moment and levels are left out. Its PAW file is pslibrary's, regenerated with an added f projector that was set by agreement with VASP.", "Sm's empty 4f level may really lie below the conduction band, and narrow the gap.", "The gap in r²SCAN is usually too narrow, unless a real 4f level lies inside it."], "caution": "Some of these results are doubtful; see the notes after them.", "structure": {"cell": {"a": 5.283, "b": 12.489, "c": 6.785, "beta": 112.85}, "sites": [["Sm", "4e", 0.1384, 0.0529, 0.2994], ["Mo", "4e", 0.4219, 0.1425, 0.8699], ["O", "4e", 0.1955, 0.0666, 0.9597], ["O", "4e", 0.2686, 0.653, 0.4127], ["O", "4e", 0.3081, 0.227, 0.2923], ["O", "4e", 0.4918, 0.0693, 0.6666], ["F", "4e", 0.0487, 0.5988, 0.9622]], "relaxed_in": "r²SCAN", "starting_structure": "a calculated one from the Materials Project"}, "values": {"conductivity_W_per_m_K": 2.1, "conductivity_by_axis_W_per_m_K": {"a": 2.1, "b": 1.8, "c": 2.4}, "principal_conductivities_W_per_m_K": [1.8, 2.0, 2.4], "isotopically_pure_conductivity_W_per_m_K": 2.1, "conductivity_in_100_nm_grains_W_per_m_K": 1.6, "conductivity_by_axis_within_one_100_nm_grain_W_per_m_K": {"a": 1.7, "b": 1.4, "c": 1.9}, "frequency_below_which_heat_is_carried_in_100_nm_grains_cm-1": {"50%": 53, "90%": 362}, "percent_of_heat_by_the_lowest_three_branches_in_100_nm_grains": 51, "lattice_thermal_diffusivity_mm2_per_s": 0.95, "isochoric_heat_capacity_MJ_per_m3_K": 2.17, "heat_carriers": {"median_free_path_nm": 25, "median_speed_km_per_s": 2.3, "median_lifetime_ps": 7.9, "percent_of_heat_capacity_that_carries_half_the_heat": 0.59}, "frequency_below_which_heat_is_carried_cm-1": {"50%": 44, "90%": 235}, "percent_of_heat_by_frequency_cm-1": {"0 to 100": 79, "100 to 200": 10, "200 to 300": 2, "300 to 400": 2, "400 to 500": 1, "500 to 600": 0, "600 to 700": 0, "700 to 800": 3, "over 800": 3}, "percent_of_heat_by_branch": {"1": 24, "2": 23, "3": 13, "4": 6, "5": 9, "6": 1, "7 to 84": 24}, "modes_that_carry_the_most_heat": [{"branch": 1, "at": "q = (0, 1/3, 0)", "equivalent_wavevectors": 2, "frequency_cm-1": 19, "speed_km_per_s": 2.1, "lifetime_ps": 57, "percent_of_heat": 3.6}, {"branch": 3, "at": "q = (1/9, 0, 0)", "equivalent_wavevectors": 2, "frequency_cm-1": 36, "speed_km_per_s": 4.6, "lifetime_ps": 15, "percent_of_heat": 3.1}, {"branch": 1, "at": "q = (1/9, 0, −1/7)", "equivalent_wavevectors": 2, "frequency_cm-1": 21, "speed_km_per_s": 2.4, "lifetime_ps": 46, "percent_of_heat": 2.9}, {"branch": 3, "at": "q = (0, 0, 1/7)", "equivalent_wavevectors": 2, "frequency_cm-1": 39, "speed_km_per_s": 5.1, "lifetime_ps": 9.7, "percent_of_heat": 2.6}, {"branch": 5, "at": "q = (0, 1/3, 1/7)", "equivalent_wavevectors": 4, "frequency_cm-1": 53, "speed_km_per_s": 4.0, "lifetime_ps": 7.4, "percent_of_heat": 2.5}, {"branch": 2, "at": "q = (1/9, 0, −1/7)", "equivalent_wavevectors": 2, "frequency_cm-1": 23, "speed_km_per_s": 2.8, "lifetime_ps": 30, "percent_of_heat": 2.5}, {"branch": 1, "at": "q = (0, 0, 1/7)", "equivalent_wavevectors": 2, "frequency_cm-1": 18, "speed_km_per_s": 2.4, "lifetime_ps": 41, "percent_of_heat": 2.5}, {"branch": 2, "at": "q = (0, 1/3, 0)", "equivalent_wavevectors": 2, "frequency_cm-1": 23, "speed_km_per_s": 2.5, "lifetime_ps": 27, "percent_of_heat": 2.4}], "heat_capacity_weighted_anharmonic_linewidth_percent_of_frequency": 3.4, "cubic_forces_at_classical_thermal_displacements_percent_of_harmonic": 14, "four_phonon_percent_of_heat_carrying_phonons_scattering": 22, "tunnelling_percent_of_conductivity": 17}, "ground_state": {"method": "r²SCAN", "program": "our DFT code", "energy_above_hull_meV_per_atom": 1, "magnetic_order_without_4f_moments": "none"}, "notes_on_the_results": {"notes": ["The direction of the lowest principal value lies along b.", "The conductivity would be 29% higher without four-phonon scattering, and unchanged in the relaxation-time approximation.", "Our own correction for the longest sound waves, which phono3py's mesh samples poorly, gives 15% of the conductivity.", "The grains' walls are taken to scatter every phonon. The conductivity in grains includes 0.36 W/(m K) of tunnelling, which was calculated again with the walls' scattering added to the modes' widths. The values by axis within one grain include tunnelling.", "Tunnelling isn't calculated again for the mean values without four-phonon scattering and with one isotope of each element, but is held at 0.36 W/(m K).", "By the fitted force constants, the lowest optical mode at Γ is 44 cm⁻¹, moving the atoms mostly along c, with 50% of its kinetic energy on Sm, 28% on Mo and 15% on O; and the lowest mode of the waves that double the cell, at q = (0, 1/2, 0), is 28 cm⁻¹, moving the atoms mostly along c, with 47% of its kinetic energy on Sm, 29% on Mo and 18% on O. Under 40 cm⁻¹ the fit can be off by tens of cm⁻¹, and can hide a weak instability. A mode can be low because its atoms are heavy, so these shares needn't show which atom is held most loosely.", "A separate calculation of its harmonic spectrum, by frozen waves, found no imaginary mode at its own wavevectors."]}, "run_times": {"this_property": ["Drawing of randomly displaced supercells: 3 s on 4 vCPUs (AMD EPYC).", "Our DFT code, r²SCAN single point, 70 runs: from 7 s (84 atoms, 3 k-points) to 54 s (140 atoms, 6 k-points) on 16 vCPUs (AMD EPYC), summing to 20 min.", "Our DFT code, r²SCAN single point, 4 runs (84 atoms, 2 k-points): 23 to 28 s each on 4 vCPUs (AMD EPYC), summing to 1.7 min.", "Our DFT code, r²SCAN DFPT permittivity and Born charges with their ground state (28 atoms, 24 k-points): 2.9 min on 16 vCPUs (AMD EPYC).", "phono3py and FourPhonon, phonon Boltzmann transport with three-phonon scattering and randomly sampled four-phonon processes, after a fit of force constants to given forces (28 atoms, 189 three-phonon q-points): 9.6 min on 16 vCPUs (AMD EPYC).", "Together these used 8.8 vCPU-hours."]}}